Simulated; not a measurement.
{"formula": "NiTiO3", "space_group": "R-3", "property": "band gap", "method": {"name": "HSE06, without phonons or spin–orbit coupling", "program": "dft", "known_error": "In our tests on 44 magnetic insulators of 3d metals, HSE06 missed the measured gap, mostly an edge of absorption, by 0.7 eV on average, and was usually too wide."}, "notes": ["Whether the gap is direct is judged in the zone of the magnetic cell, which is twice as large as the crystal's primitive cell and folds its bands.", "Excitations within a partly filled d shell can absorb light far below this gap.", "The remaining notes are on the crystal's structure and ground state.", "r²SCAN+U can choose the wrong magnetic order, or give one to a crystal that really has none."], "values": {"band_gap_eV": 4.29, "gap_type": "direct", "least_direct_gap_eV": 4.29, "sizes_of_the_largest_moments_within_atomic_spheres_μB": {"Ni": 1.71}}, "measured": ["Measured: ordered moment 2.2 μB (trigonal, for Ni, 4.2 K).", "Measured: ordered moment 2.3 μB (for Ni, neutron diffraction)."], "structure": {"cell": {"a": 5.042, "c": 13.797}, "sites": [["Ni", "6c", 0, 0, 0.1496], ["Ti", "6c", 0, 0, 0.356], ["O", "18f", 0.0157, 0.7015, 0.2533]], "relaxed_in": "r²SCAN+U (U = 2.4 eV on Ni and 1.4 eV on Ti)", "starting_structure": "a measured one from the Crystallography Open Database"}, "ground_state": {"method": "r²SCAN+U", "program": "dft", "energy_above_hull_meV_per_atom": 0, "band_gap_eV": 3.27, "magnetic_order": "antiferromagnetic"}, "run_times": {"this_property": ["HSE06 single point with band energies (20 atoms, 32 k-points, bands at 3 k-points, spin-polarised): 2.6 min on 16 vCPUs (Intel Xeon)."]}}